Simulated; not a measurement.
{"formula": "Cu3PSe2S2", "space_group": "Pmn2_1", "property": "point defect", "of": {"defect": "S on Se's site", "site": ["Se", "2a", 0, 0.8241, 0.1311]}, "method": {"name": "HSE06 supercell at one k-point, with the atoms held where r²SCAN left them after a search in PBEsol, and corrected for its size", "program": "VASP 6.6.1, with our DFT code for the band gap and the permittivities, and pydefect 0.10.1 for the correction"}, "notes": ["An electron that might trap itself beside it wasn't sought. Only the nearest neighbours are listed, so longer bonds may be left out.", "The remaining notes are on the crystal's structure and ground state.", "r²SCAN puts Cu's and Ag's filled d levels too high, so such a compound's gap is typically 0.6 to 1.1 eV too narrow, and can close."], "caution": "Some of these results are doubtful; see the notes after them.", "values": {"host_band_gap_eV": 1.57, "stable_charges": [0], "further_charges_may_be_stable": true, "transition_levels": []}, "structure": {"cell": {"a": 7.371, "b": 6.509, "c": 6.238}, "sites": [["Cu", "2a", 0, 0.1721, 0], ["Cu", "4b", 0.2476, 0.3406, 0.4621], ["P", "2a", 0, 0.8188, 0.492], ["Se", "2a", 0, 0.1435, 0.6127], ["Se", "2a", 0, 0.8241, 0.1311], ["S", "4b", 0.2348, 0.6623, 0.6016]], "relaxed_in": "r²SCAN", "starting_structure": "a calculated one from the Materials Project"}, "ground_state": {"method": "r²SCAN", "program": "our DFT code", "energy_above_hull_meV_per_atom": 19, "magnetic_order": "none"}, "notes_on_the_results": {"notes": ["Charges from +2 to −2 were calculated, in a supercell of 64 atoms whose images lie 11.6 Å apart. There, at one mean-value k-point, away from Γ, VASP relaxed 17 defect structures with PBEsol, and then, with r²SCAN, the best at each charge that the defect held. A relaxation stops, often at its first step in the second functional, once it is predicted to gain under 4 meV more in the first or 8 meV in the second, and that gain is counted. One that runs out of steps may have up to 50 meV left. The size correction (after Kumagai and Oba) uses a static permittivity of 11.4 to 11.8 by axis. Of two sites it is on the one that is lowest at a charge of 0, by 0.02 eV in PBEsol. Its other charges were started only there, and on another site its levels may differ.", "VASP then ran HSE06 on two of the defect's structures and on the perfect cell, with the atoms held. Those are the states that were stable in r²SCAN or might become so, and the hybrid hasn't tested any other charge. The valence-band top is the perfect cell's highest level, moved by r²SCAN's step from its k-point to the true top, and the gap of 1.6 eV is HSE06's by our DFT code.", "The study in r²SCAN has these doubts. At a charge of −2, but for the move of the conduction-band bottom to HSE06's, electrons are bound hardly more deeply than in the perfect crystal, if at all, and may lie on the host. So that charge isn't counted. Whether a charge more negative than 0 is stable isn't known, since that turns on an energy that this method can't give. The hybrid ran only on its structures, so a level beside a charge of −2 isn't settled here either.", "The defect is neutral at every Fermi level, with no level found in the gap. No positive state was found to be stable in the gap. No negative state was found to be stable in the gap (though the crossing (0/−2) lies only 0.18 eV inside the conduction band).", "Counting from the valence-band top, the study from r²SCAN's energies, in the same gap, has (0/−2) at 1.51 eV. Not all of that study's levels are settled.", "At a charge of 0, it has 1 P at 2.11 Å and 3 Cu at 2.29 Å, where Se had 1 P at 2.25 Å and 3 Cu at 2.40 Å."], "on_the_method": {"known_error": "This sort of defect wasn't checked systematically, but donors' levels deeper than 0.1 eV were 0.3 eV from measured ones on average, and anion vacancies' 0.5 eV."}}, "run_times": {"this_property": ["Our DFT code, r²SCAN single point (16 atoms, 36 k-points): 16 s on 4 vCPUs (Intel Xeon Platinum 8488C).", "Our DFT code, HSE06 single point with band energies (16 atoms, 54 k-points, bands at 3 k-points): 4.8 min on 16 vCPUs (Intel Xeon).", "Our DFT code, r²SCAN single point with band energies (16 atoms, 64 k-points, bands at 4 k-points): 5 s on 16 vCPUs (AMD EPYC).", "Our DFT code, r²SCAN DFPT Γ-point phonons, permittivity and Born charges with their ground state (16 atoms, 96 k-points, 504-point k-mesh for the density and further k-points of its own for the field's response): 4.5 min on 16 vCPUs (AMD EPYC).", "pydefect, finite-size charge corrections, 15 runs: 2 to 3 s each on 4 vCPUs (AMD EPYC), summing to 36 s.", "Its runs, timed or not, include those on the perfect crystal, and the semilocal search for the defect's structures."]}}